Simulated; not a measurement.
{"series": "Loss of NEt2 from MMe(NEt2) as a radical, in the gas", "what_changes": "the central atom, M", "about": "These values are gathered from the members' own records, and the series may have further members that aren't given here. A pair of members is compared in the methods that have both. The methods disagree on it if two put it in opposite orders, each by more than any stated margin, and it's otherwise too close to tell if one is within that margin. Signs are counted likewise. A percentage is null where the mean size is within the margin. Agreement between methods doesn't show that they're right.", "quantities": [{"quantity": "the reaction's enthalpy at 298 K, in kJ/mol", "methods_and_checks": ["Single points, in Gaussian bases, on PBE0-D3(BJ) structures, with shared vibrational and spin–orbit terms. CCSD(T) is in a triple-zeta basis, with MP2's correction to quadruple zeta. A member may never have been made. The check that follows covers only the members that are marked as within it. On 36 measured main-group bond enthalpies (nearly all to H, halogens or alkyls, and none of them to Ga or In), ωB97M-V is off by a mean of 10 kJ/mol (3.1%), and passes the marks that were set beforehand."], "members": [{"member": "ZnMe(NEt2)", "ωB97M-V": 296.9, "PBE0-D3(BJ)": 282.1, "r²SCAN-D4": 279.5, "ωB97M(2)": 309.8, "CCSD(T)": 321.4}, {"member": "SeMe(NEt2)", "ωB97M-V": 191.9, "PBE0-D3(BJ)": 189.2, "r²SCAN-D4": 175.3, "ωB97M(2)": 206.5, "CCSD(T)": 203.0}, {"member": "TeMe(NEt2)", "note": "TeMe has a degenerate ground state, whose spin–orbit lowering (about 22 kJ/mol to first order) is treated only roughly, and may be missed in part or wholly. Every method shares that error.", "ωB97M-V": 159.6, "PBE0-D3(BJ)": 157.5, "r²SCAN-D4": 142.0, "ωB97M(2)": 174.3, "CCSD(T)": 172.5}], "agreement": {"margin": 4.0, "all methods": {"on_each_member's_sign": {"agree": 3, "disagree": 0}, "on_each_pair's_order": {"agree": 3, "disagree": 0}}, "PBE0-D3(BJ) against ωB97M-V": {"on_each_member's_sign": {"agree": 3, "disagree": 0}, "on_each_pair's_order": {"agree": 3, "disagree": 0}, "mean_difference": -6.53, "mean_absolute_difference_as_percent_of_the_mean_size": 3.0, "mean_absolute_difference_in_changes_between_members_as_percent_of_their_mean_size": 9.2}, "r²SCAN-D4 against ωB97M-V": {"on_each_member's_sign": {"agree": 3, "disagree": 0}, "on_each_pair's_order": {"agree": 3, "disagree": 0}, "mean_difference": -17.2, "mean_absolute_difference_as_percent_of_the_mean_size": 8.0, "mean_absolute_difference_in_changes_between_members_as_percent_of_their_mean_size": 0.7}, "ωB97M(2) against ωB97M-V": {"on_each_member's_sign": {"agree": 3, "disagree": 0}, "on_each_pair's_order": {"agree": 3, "disagree": 0}, "mean_difference": 14.1, "mean_absolute_difference_as_percent_of_the_mean_size": 6.5, "mean_absolute_difference_in_changes_between_members_as_percent_of_their_mean_size": 1.3}, "CCSD(T) against ωB97M-V": {"on_each_member's_sign": {"agree": 3, "disagree": 0}, "on_each_pair's_order": {"agree": 3, "disagree": 0}, "mean_difference": 16.2, "mean_absolute_difference_as_percent_of_the_mean_size": 7.5, "mean_absolute_difference_in_changes_between_members_as_percent_of_their_mean_size": 9.8}}}, {"quantity": "the length of the bond that breaks, in Å", "methods_and_checks": ["Relaxed in PBE0-D3(BJ), in the DFT code. On 33 measured gas-phase bond lengths, PBE0-D3(BJ) is off by a mean of 0.009 Å (0.5%), and passes the marks that were set beforehand."], "members": [{"member": "ZnMe(NEt2)", "PBE0-D3(BJ)": 1.816}, {"member": "SeMe(NEt2)", "PBE0-D3(BJ)": 1.847}, {"member": "TeMe(NEt2)", "PBE0-D3(BJ)": 2.031}]}]}